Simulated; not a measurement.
{"formula": "ZrCoRu2B", "space_group": "P4/mmm", "property": "a calculation that gave no result", "of": {"calculation": "a search for hops in a learned potential", "settings": {"ion": "Ru", "by": "vacancy"}}, "method": {"name": "a search for hops in a learned potential, for the crystal as relaxed in r²SCAN", "program": "UPET 0.3.1, and the DFT code"}, "notes": ["The remaining notes are on the crystal's structure and ground state.", "r²SCAN puts the magnetic metals Cr, Fe and Co too low in energy beside many of their compounds, so one that has been made can seem unstable, most of all where that element is among its competing phases.", "r²SCAN can give a metal moments that are too large, or that the real one lacks, and can choose the wrong order."], "structure": {"cell": {"a": 4.127, "c": 3.865}, "sites": [["Zr", "1a", 0, 0, 0], ["Co", "1c", 0.5, 0.5, 0], ["Ru", "2e", 0, 0.5, 0.5], ["B", "1d", 0.5, 0.5, 0.5]], "relaxed_in": "r²SCAN", "starting_structure": "a calculated one from the Alexandria database"}, "ground_state": {"method": "r²SCAN", "program": "dft", "energy_above_hull_meV_per_atom": 49, "magnetic_order": "antiferromagnetic"}, "notes_on_the_results": {"notes": ["No barrier is given for Ru by vacancies in all three directions, since the lowest path that was found between Ru's own sites needs a hop of 3.86 Å, while Co's lie 2.83 Å from them, so that a cycle of jumps through those, which isn't tried, may be lower. So DFT had no sound path to calculate. The search ran in the learned potential PET-OMat, in a supercell of 80 atoms that repeats every 11.3 Å, with the crystal's lattice held. The vacancy and its saddles were then relaxed again in a cell of 320 atoms (16.5 Å), whose energies are given. The vacancy can rest in several forms. The lowest turned up only along one of the paths, and is on a single site (2 atoms of B have moved up to 1.1 Å). Another, which is 0.12 eV higher, is on a single site. Energies are counted from the vacancy's lowest form. The lowest hops are one of 2.92 Å along ⟨110⟩, with its saddle at 3.12 eV; one of 3.86 Å along c, at 3.57 eV. Of 5 candidate hops, 2 were followed to a saddle. The search dropped 3 of the 5 beforehand, for lying over about 5 eV halfway or for sliding to another resting place. As the potential relaxes them, without DFT, the hops that it followed to a saddle cross the crystal in all three directions at 3.57 eV, which fails a check and may be far off. That figure doesn't count as a value. Every barrier, place, length and energy here, but the perfect crystal's, comes from structures that the learned potential relaxed and DFT didn't. In the supercell the potential has 2.84 eV for the saddle that limits its own easiest path, and on the same structures, with no atom moved, a second potential, MACE-MPA-0, has 2.25 eV."]}, "run_times": {"this_calculation": ["The learned potential PET-OMat, relaxations and nudged elastic bands for a vacancy's hops, then single points of the smaller cell in MACE-MPA-0 (79 atoms, at least 2 paths, minima and saddles relaxed again with 319 atoms): 16 min on 16 vCPUs (Intel Xeon)."]}}